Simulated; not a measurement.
{"material": "amorphous Si₆₈Al₃₂ oxide", "nominal_atomic_percent": {"Al": 11.27, "O": 64.79, "Si": 23.94}, "how_its_cells_were_made": "The learned potential PET-MAD-S 1.6 cooled 6 melts of about 100 atoms (starting temperature 4000 to 4500 K) at 89 to 98 K/ps, with its pressure corrected to DFT's, to 45% of their starting temperature, and then to 300 K in a few ps. VASP, in r²SCAN+rVV10 without spin, then relaxed each glass's atoms and volume at 0 K. Springs kept the hot anions from pairing. So fast a quench leaves more disorder than a real glass has, and the composition may really crystallise or unmix.", "cells": 6, "density": {"method": "The volume that VASP's r²SCAN+rVV10 gave after the learned potential's quench.", "known_error": "It was 4% from the measured density (root mean square) in 45 oxide glasses and dense films.", "g_per_cm3": 2.33}, "thermal_conductivity": {"method": "Calculated by the harmonic theory of Allen and Feldman, in r²SCAN+rVV10 without spin, by our plane-wave PAW DFT code. That relaxed each cell's atoms again at its volume, to 0.003 eV/Å, and found its force constants by perturbation theory, at 500 eV and Γ. They were interpolated to 4×4×4 wavevectors, with the long-ranged forces of the Born charges. A mode's diffusivity sums its couplings to the others by the heat flux, and we gave that sum's delta function a Gaussian's standard deviation of 1.5 meV, which is four spacings of the lower half of the modes. The modes have Bose–Einstein statistics, and the structure is frozen at every temperature. Anharmonicity, the long free paths of sound waves, any electrons' heat and a film's interfaces are left out.", "known_error": "It usually reads low, and it failed its check on films. For about 55 bulk oxide glasses at room temperature, it gave a median 0.8 of the measured value, and 0.65 to 1.1 for eight in ten. About a quarter of those were measured as diffusivities, which we multiplied by our own heat capacities. For 19 oxide and nitride films the median was 0.8 too, but that range was 0.5 to 1.6, and it predicted the changes between one laboratory's films no better than assuming none. In–Zn and In–Ga–Zn oxides read 0.45 to 0.75, and no oxide of Hf or Zr could be checked. Other temperatures are nearly unchecked, and the cold values can be much lower still, as Si₃N₄'s was at 100 K.", "numerical_tests": "In tests on three to fourteen oxide cells each, other k-points, a higher cutoff or HSE06 moved the value at 300 K by under 2%. Twice the atoms moved Al₂O₃'s by 2%, and SiO₂'s by −1 ± 8%. VASP's force constants, with our own sum, agreed within 3% in two cells.", "at_300_k_w_per_m_k": 0.908, "its_standard_error_over_the_cells": 0.02, "by_cell_at_300_k_w_per_m_k": {"1": 0.962, "2": 0.958, "3": 0.858, "4": 0.908, "5": 0.905, "6": 0.852}, "thermal_diffusivity_at_300_k_mm2_per_s": 0.518, "by_temperature_w_per_m_k": {"100 K": 0.44, "150 K": 0.619, "200 K": 0.746, "250 K": 0.838, "300 K": 0.908, "400 K": 1.0, "500 K": 1.06, "600 K": 1.1}}, "minimum_thermal_conductivity": {"method": "Cahill and Pohl's formula, for comparison, with the speeds of sound from Voigt's averages of VASP's r²SCAN+rVV10 elastic constants. For those a learned potential proposed how the ions follow a strain.", "known_error": "For about 75 oxides and nitrides, the value at 300 K was a median 1.0 times the measured one, and 0.7 to 1.6 for eight in ten. Such cells' Young's moduli average about a fifth under the measured ones, so the speeds are probably a tenth low.", "longitudinal_and_transverse_speeds_km_per_s": [6.1, 3.64], "at_300_k_w_per_m_k": 1.1, "at_high_temperature_w_per_m_k": 1.3}, "thermodynamics": {"method": "Our harmonic sums over the same r²SCAN+rVV10 modes of our DFT code, at constant volume.", "known_error": "They weren't checked against measurements. They leave out anharmonicity, expansion, the glass transition and the configurational entropy.", "heat_capacity_j_per_g_k": {"100 K": 0.265, "150 K": 0.42, "200 K": 0.551, "250 K": 0.661, "300 K": 0.752, "400 K": 0.89, "500 K": 0.983, "600 K": 1.05}, "vibrational_entropy_at_300_k_j_per_k_and_mole_of_atoms": 14.3, "zero_point_energy_mev_per_atom": 101.0}, "vibrations": {"method": "Our sums over the same harmonic r²SCAN+rVV10 modes and Allen–Feldman diffusivities of our DFT code, with the cells pooled. A participation ratio is 1 where all atoms share a mode's energy equally.", "known_error": "They weren't checked against measurements. In four cells of various glasses, VASP's wavenumbers agreed within about 5 cm⁻¹ (root mean square). So small a cell describes the lowest band poorly, and overstates a localised mode's participation ratio.", "columns": ["per cent of the modes", "their mean diffusivity in mm²/s", "per cent of the conductivity at 300 K", "their mean participation ratio at Γ", "per cent of the infrared intensity at Γ, by the Born charges of every cell"], "by_wavenumber_per_cm": {"0 to 100": [5.7, 0.947, 16.8, 0.46, 0.1], "100 to 200": [11.8, 0.749, 26.8, 0.5, 0.6], "200 to 300": [12.7, 0.594, 21.4, 0.47, 2.0], "300 to 400": [13.4, 0.443, 15.1, 0.47, 5.3], "400 to 500": [11.2, 0.33, 8.2, 0.44, 9.5], "500 to 600": [6.4, 0.304, 3.6, 0.37, 4.3], "600 to 700": [6.1, 0.358, 3.3, 0.33, 5.8], "700 to 800": [8.1, 0.257, 2.5, 0.3, 9.1], "800 to 900": [5.7, 0.164, 0.9, 0.2, 8.4], "900 to 1000": [2.5, 0.05, 0.1, 0.06, 6.0], "1000 to 1100": [7.8, 0.162, 0.7, 0.15, 30.3], "1100 to 1200": [6.4, 0.262, 0.7, 0.18, 15.0], "1200 to 1300": [2.1, 0.198, 0.1, 0.09, 3.4]}}, "dielectric_response": {"method": "Perturbation theory in r²SCAN+rVV10 by our DFT code, on a shifted 2×2×2 mesh, with the ions' part from the harmonic modes at Γ. One soft mode can dominate that part in a cell, so these are medians over every cell.", "known_error": "These weren't themselves checked against measurements. In 356 oxide cells both constants were a median 2% above those of a method in VASP, whose static constant erred by about 25% against measured oxides. That one was 1.6 to 1.8 times too high for five of nine films with much La or Zr, and only 0.4 to 0.6 of the four highest measured constants, those of Nb₂O₅, SrTa₂O₆, LaLuO₃ and a bismuth borate.", "electronic_dielectric_constant": 2.23, "static_dielectric_constant": 4.48, "mean_born_charges_e": {"Al": 2.62, "O": -1.63, "Si": 3.17}}, "run_times": ["r²SCAN+rVV10 relaxation, perturbation theory with a field and Allen–Feldman sums in our DFT code, 6 runs (97 to 102 atoms): 353 to 536 s each on 16 vCPUs (AMD EPYC)."]}